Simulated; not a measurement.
{"formula": "RbVBr3", "space_group": "P6_3/mmc", "property": "relaxed structure and formation energy", "method": {"name": "r²SCAN+U+rVV10 (U = 1 eV on V)", "program": "dft", "known_error": "On oxides and halides with a U in our tests, it missed measured formation enthalpies by 0.03 eV per atom and volumes by 2% on average. Its competing phases and elements may have used any of our builds. Put on one zero, their energies agreed within 0.13 meV per atom in nine of ten, but about one magnetic run in fifty ended in another state."}, "notes": ["A learned potential took the relaxation's first steps, and DFT finished it. No distortion of lower symmetry was looked for, except any that an order of spins or orbitals brings, so the crystal may be unstable against one.", "The hull is built from a list of measured and predicted phases of these elements, in the same method. Most of those were relaxed by a learned potential and then loosely by DFT, which in a few left the potential's cell as it was.", "The energies of the metals with a U, and of O₂, F₂ and Cl₂, each have a shift that is fitted to measured formation enthalpies.", "The formation energy is relative to bcc Rb, V's fitted energy and solid Br₂.", "Its gap is called direct or indirect in the zone of the magnetic cell, which is twice as large as the crystal's primitive cell and folds its bands.", "In our tests on five chlorides and bromides, the gap in r²SCAN with a U was up to 1.5 eV too narrow.", "r²SCAN+U+rVV10 can choose the wrong magnetic order, or give one to a crystal that really has none."], "values": {"formation_energy_eV_per_atom": -1.558, "energy_above_hull_meV_per_atom": 0, "band_gap_eV": 3.14, "gap_is_direct": true, "least_direct_gap_eV": 3.14, "density_g_per_cm3": 4.22, "volume_Å3_per_atom": 29.57, "magnetic_order": "antiferromagnetic", "kind_of_order_is_decided_in_this_method": true, "net_moment_μB_per_formula_unit": 0.0, "dimensions_of_bonding": 3, "is_polar": false, "nearest_neighbours_Å": {"V–Br": 2.63, "Rb–Br": 3.69}, "neighbours": {"Rb": "12 Br (6 at 3.69 and 6 at 3.79 Å) [RbBr₁₂ anticuboctahedron]", "V": "6 Br at 2.63 Å and 2 V at 3.13 Å [VBr₆ octahedron]", "Br": "2 V at 2.63 Å (73° apart) and 4 Rb (2 at 3.69 and 2 at 3.79 Å)"}, "lowest_mixture_of_other_formulas": [{"formula": "Rb4VBr6", "space_group": "R-3c", "share_of_atoms": 0.55, "formation_energy_eV_per_atom": -1.79, "structure_is_by_analogy": true}, {"formula": "VBr2", "space_group": "P-3m1", "share_of_atoms": 0.45, "formation_energy_eV_per_atom": -1.209, "structure_is_from": "the Materials Project"}], "energy_above_that_mixture_meV_per_atom": -30}, "measured": ["Measured at an unlisted temperature: a = 7.408 Å and c = 6.280 Å (Hauser et al., Journal of Solid State Chemistry 56, 343, 1985; COD 1530069). The relaxed volume is 0.9% smaller. In the measured cell, the relaxed fractional coordinates put every atom within 0.02 Å of its measured place.", "Measured: volume 29.85 Å³/atom (diffraction)."], "structure": {"cell": {"a": 7.388, "c": 6.256}, "sites": [["Rb", "2c", "1/3", "2/3", 0.25], ["V", "2a", 0, 0, 0], ["Br", "6h", 0.8343, 0.6686, 0.25]], "relaxed_in": "r²SCAN+U+rVV10 (U = 1 eV on V)", "before_relaxation": {"source": "a measured one from the Crystallography Open Database", "space_group": "P6_3/mmc", "cell": {"a": 7.408, "c": 6.28}, "sites": [["Rb", "2c", "1/3", "2/3", 0.25], ["V", "2a", 0, 0, 0], ["Br", "6h", 0.8334, 0.6668, 0.25]]}}, "notes_on_the_results": {"notes": ["Through its 6 Br, V shares faces with 2 V. That count leaves out Rb.", "Another structure of this formula, one from the Materials Project in space group P-3c1, is level with the crystal, and has nearly the same volume.", "The relaxed crystal is itself among the listed phases, one from the Materials Project, and the Materials Project or the COD lists a sample in its space group.", "Occupations of the d shells' natural orbitals, out of 1 for each spin, with U = 1 eV on V: V, majority 0.99 × 2, 0.97, 0.18, 0.17 and minority 0.14 × 2, 0.06, 0.03 × 2."]}, "run_times": {"relaxation_and_ground_state": ["r²SCAN+U+rVV10 single point, 6 runs (spin-polarised): from 8 s (10 atoms, 36 k-points) to 18 s (20 atoms, 18 k-points, light settings) on 4 vCPUs (AMD EPYC), summing to 68 s.", "r²SCAN+U+rVV10 single point, 4 runs (20 atoms, spin-polarised): from 7 s (32 k-points, light settings) to 20 s (90 k-points) on 16 vCPUs, summing to 42 s.", "r²SCAN+U+rVV10 relaxation, 2 runs (spin-polarised): 10 s (10 atoms, 36 k-points, 6 steps) and 11 s (20 atoms, 18 k-points, 5 steps) on 16 vCPUs (AMD EPYC).", "r²SCAN+U+rVV10 single point (10 atoms, 36 k-points, light settings): 8 s on 4 vCPUs (AMD EPYC).", "r²SCAN+U+rVV10 single point with band energies, 2 runs (20 atoms, 90 k-points, spin-polarised): 25 s (bands at 39 k-points) and 31 s (bands at 48 k-points) on 16 vCPUs (AMD EPYC).", "Together these used 37 vCPU-minutes."]}}